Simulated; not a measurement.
{"formula": "Tl3Sc3HfSe8", "space_group": "R-3m", "property": "electric field gradients and quadrupole couplings", "method": {"name": "r²SCAN+rVV10", "program": "dft", "known_error": "In our tests on 74 crystals, 83 quadrupole couplings of various elements lay typically 10% from the measured ones, and within 25% four times in five, though small ones can be far off."}, "notes": ["The gradients are for atoms at rest. Vzz is the tensor's principal value of largest size. A coupling is the size of eQVzz/h, for the isotope's tabulated quadrupole moment Q (Stone, IAEA, INDC(NDS)-0833, 2021). A site's number counts its element's sites in the structure's order.", "Spin–orbit coupling is left out, which can move the gradients at and beside Tl and Hf. In our tests it moved some heavy elements' by next to nothing, and Bi's in Bi₂Se₃ by over half.", "We haven't compared a gradient at Tl with measurement, so the known error doesn't cover it.", "The remaining notes are on the crystal's structure and ground state.", "Without spin–orbit coupling, a narrow gap in r²SCAN+rVV10 of a compound of Sb, Te, Hg or Tl can be too wide as well as too narrow."], "structure": {"cell": {"a": 7.756, "c": 23.201}, "sites": [["Tl", "9d", 0.5, 0, 0.5], ["Sc", "9e", 0.5, 0, 0], ["Hf", "3a", 0, 0, 0], ["Se", "6c", 0, 0, 0.2683], ["Se", "18h", 0.1653, 0.8347, 0.0654]], "relaxed_in": "r²SCAN+rVV10", "starting_structure": "a calculated one from the Alexandria database"}, "values": {"sites": {"Tl": {"Vzz_1e21_V_per_m2": -8.71, "asymmetry": 0.05}, "Sc": {"Vzz_1e21_V_per_m2": -0.41, "asymmetry": 0.52, "Vzz_axis": "at 23° to its shortest bond (to Se)", "isotope": "45Sc", "quadrupole_coupling_size_MHz": 2.19, "highest_NQR_line_MHz": 0.456}, "Hf": {"Vzz_1e21_V_per_m2": -1.48, "asymmetry": 0.0, "isotope": "177Hf", "quadrupole_coupling_size_MHz": 120, "highest_NQR_line_MHz": 25.8}, "Se1": {"Vzz_1e21_V_per_m2": 3.44, "asymmetry": 0.0}, "Se2": {"Vzz_1e21_V_per_m2": 2.81, "asymmetry": 0.38}}}, "ground_state": {"method": "r²SCAN+rVV10", "program": "dft", "energy_above_hull_meV_per_atom": 0, "magnetic_order": "none"}, "run_times": {"this_property": ["r²SCAN+rVV10 single point with electric field gradients (15 atoms, 100 k-points): 44 s on 4 vCPUs (Intel Xeon)."]}}